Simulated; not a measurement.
{"formula": "Na3HO", "space_group": "P2_1/m", "property": "band gap", "method": {"name": "HSE06, without phonons or spin–orbit coupling, but for the values that name the coupling", "program": "dft", "known_error": "In our tests on 150 semiconductors to which it gave 1 to 4 eV, HSE06 missed the measured gap by 0.3 eV on average, and was up to about 1 eV too narrow in ionic ones."}, "notes": ["HSE06's band edges were sought on its k-mesh, at points where the ground state's bands lie at or near their edges, and where its own levels pointed to a narrower gap. So a place that symmetry doesn't fix is usually taken from those bands, and is only rough.", "Coordinates of k are in the reciprocal axes of the conventional cell."], "structure": {"cell": {"a": 6.352, "b": 3.361, "c": 6.674, "beta": 94.36}, "sites": [["Na", "2e", 0.0126, 0.25, 0.1659], ["Na", "2e", 0.6215, 0.25, 0.8978], ["Na", "2e", 0.6787, 0.25, 0.3716], ["O", "2e", 0.2386, 0.25, 0.8806], ["H", "2e", 0.3104, 0.25, 0.3681]], "relaxed_in": "r²SCAN", "starting_structure": "a calculated one from the Alexandria database"}, "values": {"band_gap_eV": 3.52, "gap_type": "indirect, but nearly direct", "valence_top_at": "Γ", "conduction_bottom_at": "near k = (0.29, 0, −0.4)", "least_direct_gap_eV": 3.54, "least_direct_gap_at": "near k = (0.29, 0, −0.4)", "band_gap_with_spin_orbit_eV": 3.52}, "ground_state": {"method": "r²SCAN", "program": "dft", "energy_above_hull_meV_per_atom": 69, "band_gap_eV": 2.67, "magnetic_order": "none"}, "notes_on_the_results": {"notes": ["Spin–orbit coupling doesn't change the gap in r²SCAN on this structure, and so is taken not to change HSE06's."]}, "run_times": {"this_property": ["HSE06 single point with band energies (10 atoms, 72 k-points, bands at 7 k-points): 10 s on 16 vCPUs (Intel Xeon).", "r²SCAN+SOC single point with band energies (10 atoms, 72 k-points, with a search for the band edges over many further k-points): 7 s on 16 vCPUs (Intel Xeon).", "Together these used 4.5 vCPU-minutes.", "Of these, the runs added for a study of the band edges with spin–orbit coupling (methods run: r²SCAN+SOC) used 1.9 vCPU-minutes.", "A calculation may also rest on runs that weren't added for it."]}}